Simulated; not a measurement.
{"formula": "Sc3Ni7P4", "space_group": "C2/m", "property": "electric field gradients and quadrupole couplings", "method": {"name": "r²SCAN", "program": "our DFT code", "known_error": "In our tests on 74 crystals, none a known magnet or with a U, 83 quadrupole couplings lay typically 10% from the measured ones, but small ones can be far off, and in four salts with nearly degenerate d orbitals Fe's Mössbauer splittings were mostly 1.6 to 3 times too large."}, "notes": ["The gradients are for atoms at rest. Vzz is the tensor's principal value of largest size. A coupling is the size of eQVzz/h, for the isotope's tabulated quadrupole moment Q (Stone, IAEA, INDC(NDS)-0833, 2021). A site's number counts its element's sites in the structure's order.", "The gradient at Ni1, Ni2, Ni3 and Ni4 is less sure than the known error says. In our repeats of gradients over 0.3 × 10²¹ V/m² that passed our other checks, our DFT code's and VASP's sizes differed by over a quarter at 17 of 48 sites of Ni and 12 of 44 of Ir, against 4% of all others.", "The gradients are those of the magnetic state, whose order, uneven filling of the orbitals or slight distortion can give a site a gradient or an asymmetry that the structure's symmetry forbids. Where it makes a site's atoms differ, the largest is given. An NQR line leaves out the hyperfine field of that order, which would split it."], "caution": "Some of these results are doubtful; see the notes after them.", "values": {"sites": {"Sc1": {"Vzz_1e21_V_per_m2": -1.71, "asymmetry": 0.07, "Vzz_axis": "along c", "isotope": "45Sc", "quadrupole_coupling_size_MHz": 9.08, "highest_NQR_line_MHz": 1.95}, "Sc2": {"Vzz_1e21_V_per_m2": 0.61, "asymmetry": 0.78, "Vzz_axis": "towards a neighbouring Ni", "isotope": "45Sc", "quadrupole_coupling_size_MHz": 3.24, "highest_NQR_line_MHz": 0.65}, "Ni1": {"Vzz_1e21_V_per_m2": 3.78, "asymmetry": 0.4, "isotope": "61Ni", "quadrupole_coupling_size_MHz": 14.8, "highest_NQR_line_MHz": 7.59}, "Ni2": {"Vzz_1e21_V_per_m2": -1.86, "asymmetry": 0.63, "isotope": "61Ni", "quadrupole_coupling_size_MHz": 7.3, "highest_NQR_line_MHz": 3.88}, "Ni3": {"Vzz_1e21_V_per_m2": 1.51, "asymmetry": 0.93, "isotope": "61Ni", "quadrupole_coupling_size_MHz": 5.9, "highest_NQR_line_MHz": 3.35}, "Ni4": {"Vzz_1e21_V_per_m2": -1.78, "asymmetry": 0.86, "isotope": "61Ni", "quadrupole_coupling_size_MHz": 6.99, "highest_NQR_line_MHz": 3.9}, "P1": {"Vzz_1e21_V_per_m2": 2.43, "asymmetry": 0.71}, "P2": {"Vzz_1e21_V_per_m2": 1.62, "asymmetry": 0.35}}}, "structure": {"cell": {"a": 13.897, "b": 3.653, "c": 8.552, "beta": 125.43}, "sites": [["Sc", "2a", 0, 0, 0], ["Sc", "4i", 0.3216, 0, 0.3248], ["Ni", "2c", 0, 0, 0.5], ["Ni", "4i", 0.1671, 0, 0.425], ["Ni", "4i", 0.3094, 0, 0.9756], ["Ni", "4i", 0.4897, 0, 0.7109], ["P", "4i", 0.1089, 0, 0.8235], ["P", "4i", 0.3384, 0, 0.7375]], "relaxed_in": "r²SCAN", "starting_structure": "a calculated one from the Alexandria database"}, "ground_state": {"method": "r²SCAN", "program": "our DFT code", "energy_above_hull_meV_per_atom": 0, "magnetic_order": "antiferromagnetic"}, "notes_on_the_results": {"notes": ["At Ni1, Ni2, Ni3, Ni4, P1 and P2, a coarser mesh of k-points may change the gradient by up to a quarter, or by 0.04 × 10²¹ V/m² where it is small.", "Where the asymmetry is near 1, Vzz's sign and axis say little.", "The remaining notes are on the crystal's structure and ground state.", "DFT often gives a metal weak moments that the real one lacks, so this one's may not be real."]}, "run_times": {"this_property": ["Our DFT code, r²SCAN single point with electric field gradients, 2 runs (28 atoms, spin-polarised): 2.1 min (144 k-points) and 3.1 min (280 k-points) on 16 vCPUs (AMD EPYC)."]}}